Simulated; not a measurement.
{"material": "A free film of wurtzite (P6₃mc) ZnO with (0001) faces, 6 layers of cations thick, in a 2×2 cell, at its crystal's own lattice, with 2 × (NH2⁻ added on the polarisation's positive face and H⁺ added on its negative one) in the cell", "series": ["A free film of a compound in the phase wurtzite (P6₃mc) with (0001) faces, 6 layers of cations thick, in a 2×2 cell, at its crystal's own lattice, with 2 × (NH2⁻ added on the polarisation's positive face and H⁺ added on its negative one) in the cell. What changes is the compound.", "A free film of wurtzite (P6₃mc) ZnO with (0001) faces, 6 layers of cations thick, in a 2×2 cell, at its crystal's own lattice. What changes is what cancels the polarisation's bound charge.", "A free film of wurtzite (P6₃mc) ZnO with (0001) faces, 6 layers of cations thick, in a 2×2 cell, at its crystal's own lattice, with n × (NH2⁻ added on the polarisation's positive face and H⁺ added on its negative one) in the cell. What changes is the number n."], "method": "Plane-wave PAW DFT in VASP 6.6.1, with static nuclei and a 600 eV cutoff, on a neutral periodic film of Zn24O24H6N2 with 14 Å of vacuum and a dipole correction. It was cut from the crystal's r²SCAN+rVV10 structure (indexed on a cell of 3.231, 3.231 and 5.200 Å at 90.0°, 90.0° and 120.0°), with a face of 6.461 × 6.461 Å at 60.0°. Energies are on a 3×3 k-mesh. Levels are on a 3×3 one with Γ, which can miss a band's edge, and so are HSE06's energies, as differences from r²SCAN+rVV10's. One-shot HSE06 is HSE06's energy and levels on r²SCAN+rVV10's orbitals, without self-consistency. There is no vibrational energy, substrate or electrode. The learned potential PET-MAD, with an electrostatic term of ours, relaxed 942 arrangements of a face on 1 cut of the crystal, with the inside held, and then 29 whole films. With its steps, r²SCAN+rVV10 relaxed 3 structures, and this is the lowest that keeps the phase. The others ended +0.08 and +0.14 eV from it. No larger cell was searched, and no other phase unless the film fell into it. Its cations were cut only as they can be in the face's smallest cell. Every atom was free, with no symmetry. The other functionals' values are single points on that structure and on its crystal's. By our own marks, a film keeps its phase if at most a twentieth of its middle layers' bonds break, as few are new, and as vectors they lie within 0.28 Å of the crystal's on average. A bond that moves by over 1.2 Å counts as broken.", "known_errors": ["We have no measured energy for this sort of ending.", "The crystals' ionisation energies in HSE06, one-shot or self-consistent, against 9 from photoemission on oxides and GaN: 7% off on average (our mark is 10%), and 3 are too large in size; the changes between them are 71% off (mark 50%), and 24 of 27 go the right way. This missed our marks.", "A search with twice the effort, from another seed, found a lower form, by over 0.02 J/m², in 3 of 34 films with an ending or moved ions that keep their phase. The largest gain was 0.09 J/m², or 8% of their mean surface energy.", "The records give the forms so found, but a film with no such start may have missed as much.", "With hydrogen on the faces, the levels depend on which of several nearly tied arrangements is lowest. In 33 of our first 94 watered films with several forms, those within 0.1 eV of each other differed by over 0.5 eV in the vacuum's step, and by up to 1.9 eV, or 30% of an ionisation energy.", "In PBEsol, Quantum ESPRESSO's energies for each area differ from VASP's by 1.1% on average, in 82 of our bare films.", "On average over the 27 of our bare ZnO films that had both, one-shot HSE06 differs from self-consistent HSE06 by 0.4% in the energy for each area, +0.32 eV (+5.0%) in the ionisation energy and +0.09 eV (+3.4%) in the gap."], "doubts": ["Some of these results are doubtful; see the notes after them."], "thickness_at_the_crystal's_density_nm": 1.56, "r²SCAN+rVV10_phase": "Of the 48 bonds that its middle has as cut, it has broken 0, and it has made 0 new. As vectors they lie 0.06 Å from the crystal's. The coordination there is 4.0. So it keeps its phase.", "energies": {"about": "The film's energy over that of its crystal and the gases, for the area of its two faces, so it's their mean. The cell takes up 2 NH3, as free molecules at 0 K.", "surface_energy_J_per_m2": {"r²SCAN+rVV10": 0.765, "r²SCAN": 0.652, "PBEsol": 0.571, "LDA": 0.595, "one-shot HSE06": 0.593, "spread_as_percent_of_the_main_value": 25}, "the_compound's_usual_phase": "wurtzite (P6₃mc)", "the_film's_energy_over_that_phase's_crystal_and_the_gases_meV_per_cation": {"r²SCAN+rVV10": 143.8, "r²SCAN": 122.6, "PBEsol": 107.4, "LDA": 111.9, "one-shot HSE06": 111.4}, "energy_of_the_change_from_the_bare_film_eV": {"for": "each pair of charges", "r²SCAN+rVV10": -2.769, "r²SCAN": -2.706, "PBEsol": -2.448, "LDA": -2.41, "methods_agree_on_the_sign": "yes"}}, "r²SCAN+rVV10_stress": {"about": "The film's stress beyond its crystal's, as the mean of its two faces. It's positive where a face would shrink, and x is along the cell's first axis.", "surface_stress_N_per_m": {"xx": 2.09, "yy": 0.09, "xy": -0.01}}, "r²SCAN+rVV10_polarisation": {"the_crystal's_bound_charge_by_formal_charges": "1.92 e on each face of the cell (85 μC/cm²), positive on the top", "opposite_charge_of_the_moved_ions_e": 2, "cations'_mean_shift_against_the_anions_along_x_y_and_the_normal_A": {"in_the_crystal": [0.0, 0.0, 0.624], "in_the_film's_middle": [-0.001, 0.001, 0.644]}, "about_that_shift": "The film's is the crystal's, plus the mean change in each middle cation's offset from the centre of the 5 anions that are its nearest in the unstrained crystal.", "that_shift_in_the_middle_along_the_crystal's_as_percent_of_it": 103}, "levels_eV": {"the_top's_vacuum_over_the_bottom's": {"r²SCAN+rVV10": -0.2, "r²SCAN": -0.19, "PBEsol": -0.2, "LDA": -0.25}, "about_the_edges": "Against the vacuum beside each face. The film's own edges are its last filled and first empty levels, wherever in the film they lie. The crystal's edges are those of the bulk, placed by the mean potential at the middle layers' cations, so they leave out surface states and confinement.", "the_film's_own_edges": {"r²SCAN+rVV10": {"top": {"ionisation_energy": 4.62, "electron_affinity": 3.22}, "bottom": {"ionisation_energy": 4.82, "electron_affinity": 3.42}, "gap": 1.4}, "one-shot HSE06": {"top": {"ionisation_energy": 5.68, "electron_affinity": 2.94}, "bottom": {"ionisation_energy": 5.88, "electron_affinity": 3.14}, "gap": 2.74}}, "the_crystal's_edges": {"r²SCAN+rVV10": {"top": {"ionisation_energy": 4.65, "electron_affinity": 3.46}, "bottom": {"ionisation_energy": 4.85, "electron_affinity": 3.66}, "gap": 1.18}, "one-shot HSE06": {"top": {"ionisation_energy": 5.71, "electron_affinity": 3.13}, "bottom": {"ionisation_energy": 5.91, "electron_affinity": 3.33}, "gap": 2.58}}}, "r²SCAN+rVV10_structure": {"about": "Coordinations are Hoppe's effective ones, with their weighted bond lengths. An anion's charge is Bader's, with its hydrogens'. A face's anions are those down to 1.2 Å under its outer layer of cations.", "space_group_within_0.05_A": "P1", "its_cut_leaves_two_like_faces": false, "the_crystal": {"coordination": 4.0, "bond_A": 1.969, "bader_charge_e": 1.27, "anions": ["8 O on 4 cations at 1.97 Å, -1.27 e"]}, "layers_of_cations_from_the_top": {"coordination": [4.0, 4.0, 4.0, 4.0, 4.0, 3.8], "bond_A": [2.016, 1.975, 1.972, 1.971, 1.972, 1.956], "bader_charge_e": [1.23, 1.27, 1.27, 1.27, 1.27, 1.26]}, "spacings_between_them_A": [2.627, 2.601, 2.608, 2.608, 2.614], "their_changes_from_the_crystal's_percent": [1.0, 0.0, 0.3, 0.3, 0.5], "each_face's_anions_and_any_foreign_ones_inside": {"top": ["2 NH2 on 2 cations at 2.08 Å, -0.56 e", "4 O on 4 cations at 1.99 Å, -1.26 e"], "bottom": ["2 O on 3 cations at 1.89 Å, -1.25 e", "2 OH on 3 cations at 2.05 Å, -0.65 e"]}, "cell_A": [[6.461, 0.0, 0.0], [3.231, 5.596, 0.0], [0.0, 0.0, 30.8]], "fractional_positions": {"H": "0.0121 0.5022 0.7720; 0.0122 0.0022 0.7720; 0.1575 0.2130 0.7718; 0.1575 0.7130 0.7718; 0.8399 0.8379 0.2281; 0.3387 0.3381 0.2280", "N": "0.0827 0.3581 0.7519; 0.0828 0.8580 0.7519", "Zn": "0.8629 0.3403 0.7045; 0.8629 0.8403 0.7045; 0.3191 0.3185 0.7024; 0.3191 0.8185 0.7024; 0.6675 0.6754 0.6225; 0.6674 0.1754 0.6225; 0.1733 0.1593 0.6138; 0.1732 0.6593 0.6138; 0.8322 0.3385 0.5352; 0.8321 0.8383 0.5351; 0.3402 0.8306 0.5324; 0.3401 0.3305 0.5323; 0.1681 0.6681 0.4495; 0.1674 0.1673 0.4493; 0.6717 0.1676 0.4488; 0.6708 0.6669 0.4486; 0.3344 0.3329 0.3652; 0.8346 0.8330 0.3644; 0.3374 0.8352 0.3643; 0.8377 0.3354 0.3636; 0.1816 0.6797 0.2807; 0.6807 0.1802 0.2806; 0.1598 0.1579 0.2784; 0.6589 0.6586 0.2782", "O": "0.6662 0.6861 0.6885; 0.6662 0.1861 0.6885; 0.1790 0.1351 0.6760; 0.1789 0.6351 0.6760; 0.8296 0.3435 0.5993; 0.8295 0.8434 0.5992; 0.3469 0.8223 0.5958; 0.3468 0.3222 0.5957; 0.1662 0.6678 0.5133; 0.1661 0.1676 0.5132; 0.6736 0.1676 0.5125; 0.6734 0.6675 0.5123; 0.3360 0.3338 0.4288; 0.3358 0.8337 0.4283; 0.8365 0.8346 0.4280; 0.8364 0.3345 0.4275; 0.1689 0.6660 0.3436; 0.6675 0.1671 0.3435; 0.1710 0.1676 0.3432; 0.6695 0.6686 0.3431; 0.8374 0.8360 0.2594; 0.3370 0.3360 0.2593; 0.8384 0.3369 0.2589; 0.3379 0.8370 0.2586"}}, "notes_on_the_results": {"doubts": ["The bare film that its change counts from is only metastable, 0.14 J/m² over one that has left the phase, in r²SCAN+rVV10."]}, "run_times": ["a crystal's r²SCAN+rVV10 relaxation in VASP, with steps from PET-MAD (4 atoms): 283 s on 8 vCPUs (AMD EPYC).", "a search of the faces with the learned potential PET-MAD, 5 runs (12 to 56 atoms): 183 to 334 s each on 16 vCPUs (AMD EPYC, Intel Xeon).", "a film's r²SCAN+rVV10 relaxation in VASP, with steps from PET-MAD, 3 runs (56 atoms): 1,360 to 1,818 s each on 32 vCPUs (AMD EPYC, Intel Xeon).", "relaxations with the learned potential PET-MAD, 2 runs (12 to 56 atoms): 26 to 30 s each on 8 vCPUs (AMD EPYC).", "a film's single points in VASP, in r²SCAN+rVV10, r²SCAN, PBEsol and the LDA, with Bader's charges by critic2 (56 atoms): 2,669 s on 32 vCPUs (AMD EPYC).", "a film's one-shot HSE06 single point in VASP, after one in r²SCAN+rVV10 (56 atoms): 1,544 s on 16 vCPUs (AMD EPYC).", "a crystal's single points in VASP, in r²SCAN+rVV10, r²SCAN, PBEsol and the LDA, with Bader's charges by critic2 (16 atoms): 358 s on 16 vCPUs (Intel Xeon).", "a crystal's one-shot HSE06 single point in VASP, after one in r²SCAN+rVV10 (16 atoms): 521 s on 16 vCPUs (AMD EPYC).", "a crystal's single points in VASP, in r²SCAN+rVV10, r²SCAN, PBEsol and the LDA, with Bader's charges by critic2, 2 runs (4 atoms): 164 to 258 s each on 8 vCPUs (AMD EPYC).", "a crystal's one-shot HSE06 single point in VASP, after one in r²SCAN+rVV10 (4 atoms): 370 s on 8 vCPUs (AMD EPYC).", "a film's r²SCAN+rVV10 relaxation in VASP, with steps from PET-MAD, 10 runs (12 atoms): 324 to 2,549 s each on 8 vCPUs (AMD EPYC, Intel Xeon).", "a film's single points in VASP, in r²SCAN+rVV10, r²SCAN, PBEsol and the LDA, with Bader's charges by critic2 (12 atoms): 905 s on 8 vCPUs (AMD EPYC).", "a film's r²SCAN+rVV10 single point in VASP, as a triplet (12 atoms): 965 s on 8 vCPUs (AMD EPYC).", "a molecule's r²SCAN+rVV10 relaxation in VASP, and its single points in the other functionals (4 atoms): 344 s on 16 vCPUs (Intel Xeon)."]}